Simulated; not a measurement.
{"formula": "SrCuMg(PO4)2", "space_group": "P-1", "property": "relaxed structure and formation energy", "method": {"name": "r²SCAN+U (U = 3 eV on Cu)", "program": "dft", "known_error": "On oxides, oxysalts and halides of mono- and divalent Cu in our tests, each left out of the fit of its elements' energies, it missed measured formation enthalpies by 0.02 eV per atom on average. Its competing phases and elements may have used one too. Put on one zero, their energies agreed within 0.13 meV per atom in nine of ten, but about one magnetic run in fifty ended in another state."}, "notes": ["A learned potential took the relaxation's first steps, and DFT finished it. No distortion of lower symmetry was looked for, except any that an order of spins or orbitals brings, so the crystal may be unstable against one.", "The hull is built from a list of measured and predicted phases of these elements, in the same method. Most of those were relaxed by a learned potential and then loosely by DFT, which in a few left the potential's cell as it was.", "The energies of the metals with a U, and of O₂, F₂ and Cl₂, each have a shift that is fitted to measured formation enthalpies.", "A label such as P1 counts that element's sites, in the structure's order.", "Our list of phases has no other structure of this formula, so none was compared.", "The relaxed crystal is itself among the listed phases, one from the Materials Project.", "In our tests on ten oxides and oxychlorides of divalent Cu, the gap in r²SCAN with a U missed measured ones by 0.4 eV on average, and was from 1.0 too narrow to 0.4 too wide.", "r²SCAN+U can choose the wrong magnetic order, or give one to a crystal that really has none."], "caution": "Some of these results are doubtful; see the notes after them.", "structure": {"cell": {"a": 5.601, "b": 6.6, "c": 9.1, "alpha": 109.29, "beta": 101.63, "gamma": 99.32}, "sites": [["Sr", "2i", 0.2355, 0.2005, 0.4388], ["Cu", "2i", 0.142, 0.8546, 0.0471], ["Mg", "2i", 0.4987, 0.4184, 0.1502], ["P", "2i", 0.1095, 0.5732, 0.2561], ["P", "2i", 0.3426, 0.0274, 0.7994], ["O", "2i", 0.118, 0.4037, 0.092], ["O", "2i", 0.1219, 0.9359, 0.857], ["O", "2i", 0.1396, 0.481, 0.7024], ["O", "2i", 0.1531, 0.8047, 0.2495], ["O", "2i", 0.2473, 0.9878, 0.6218], ["O", "2i", 0.3413, 0.5549, 0.3725], ["O", "2i", 0.4503, 0.1032, 0.1753], ["O", "2i", 0.4618, 0.2761, 0.9065]], "relaxed_in": "r²SCAN+U (U = 3 eV on Cu)", "before_relaxation": {"source": "a calculated one from the Materials Project", "space_group": "P-1", "cell": {"a": 5.653, "b": 6.752, "c": 9.23, "alpha": 109.19, "beta": 102.23, "gamma": 99.41}, "sites": [["Sr", "2i", 0.2397, 0.1959, 0.4403], ["Cu", "2i", 0.1434, 0.8499, 0.0468], ["Mg", "2i", 0.4896, 0.402, 0.148], ["P", "2i", 0.1036, 0.5724, 0.2576], ["P", "2i", 0.3418, 0.0274, 0.8011], ["O", "2i", 0.1184, 0.4055, 0.0958], ["O", "2i", 0.1231, 0.9293, 0.8557], ["O", "2i", 0.1512, 0.4778, 0.7087], ["O", "2i", 0.1573, 0.8007, 0.2504], ["O", "2i", 0.2398, 0.9933, 0.6254], ["O", "2i", 0.3271, 0.5539, 0.3802], ["O", "2i", 0.4479, 0.1015, 0.1805], ["O", "2i", 0.4629, 0.2695, 0.9117]]}}, "values": {"formation_energy_eV_per_atom": -2.664, "energy_above_hull_meV_per_atom": 4, "band_gap_eV": 2.62, "gap_is_direct": false, "least_direct_gap_eV": 2.67, "density_g_per_cm3": 4.03, "volume_Å3_per_atom": 11.59, "magnetic_order": "antiferromagnetic", "kind_of_order_is_decided_in_this_method": true, "net_moment_μB_per_formula_unit": 0.0, "dimensions_of_bonding": 3, "is_polar": false, "nearest_neighbours_Å": {"P–O": 1.51, "Cu–O": 1.91, "Mg–O": 2.05, "Sr–O": 2.51}, "neighbours": {"Sr": "8 O at 2.51 to 2.83 Å [1 more O at 3.41 Å]", "Cu": "6 O (4 at 1.91 to 2.01 and 2 at 2.29 to 2.52 Å)", "Mg": "6 O at 2.05 to 2.33 Å [MgO₆ octahedron, uneven bonds, angles 65 to 116°]", "P1 and P2": "4 O at 1.51 to 1.58 Å", "O1": "1 P at 1.56 Å, 1 Cu at 1.91 Å and 1 Mg at 2.07 Å", "O2": "1 P at 1.55 Å, 2 Cu at 1.96 and 2.29 Å and 1 Sr at 2.78 Å", "O3": "1 P at 1.53 Å, 1 Mg at 2.06 Å and 1 Sr at 2.72 Å", "O4": "1 P at 1.53 Å, 1 Cu at 1.97 Å (P–O–Cu 123°) and 1 Sr at 2.51 Å", "O5": "1 P at 1.51 Å and 2 Sr at 2.51 and 2.65 Å", "O6": "1 P at 1.55 Å, 1 Mg at 2.33 Å and 2 Sr at 2.54 and 2.61 Å", "O7": "1 P at 1.58 Å, 1 Cu at 2.01 Å, 1 Mg at 2.15 Å and 1 Sr at 2.83 Å", "O8": "1 P at 1.55 Å, 2 Mg at 2.05 and 2.23 Å and 1 Cu at 2.52 Å"}, "shortest_distances_of_other_pairs_Å": {"Cu–P": 2.8, "Cu–Cu": 2.91, "Mg–Mg": 3.25, "Cu–Mg": 3.32, "Sr–Cu": 3.42, "Sr–Mg": 3.59}, "lowest_mixture_of_other_formulas": [{"formula": "Sr3Cu3(PO4)4", "space_group": "P2_1/c", "share_of_atoms": 0.667, "formation_energy_eV_per_atom": -2.528, "structure_is_from": "the Materials Project"}, {"formula": "Mg3(PO4)2", "space_group": "P2_1/c", "share_of_atoms": 0.333, "formation_energy_eV_per_atom": -2.946, "structure_is_from": "the Materials Project"}], "energy_above_that_mixture_meV_per_atom": 4}, "notes_on_the_results": {"notes": ["The lowest orders that were compared lie within 1 meV per magnetic atom of each other, so in this method the crystal would order only below about 10 K, if at all, unless other pairs of spins couple more strongly.", "The formation energy is relative to fcc Sr (ferromagnetic in r²SCAN, unlike the real metal; the moments lower it by about 8 meV per atom), Cu's fitted energy, hcp Mg, black P (measured enthalpies usually start from red P or else from white P, which lies higher) and O₂'s fitted energy.", "Occupations of the d shells' natural orbitals, out of 1 for each spin, with U = 3 eV on Cu: Cu, majority 1.00 × 3, 0.99 × 2 and minority 1.00 × 3, 0.99, 0.29.", "The electrons with a U may settle in several states, and this is the lowest that a search found in this cell.", "The band gap is indirect, from the zone-boundary point k = (0, 0, 0.5) to the zone-boundary point k = (0, 0.5, 0). The least direct gap lies at the zone-boundary point k = (0, 0.5, 0). Here k is in the reciprocal axes of the conventional cell."]}, "run_times": {"relaxation_and_ground_state": ["The learned potential PET-MAD, first guess at the structure, which DFT may not use (26 atoms): 13 s on 4 vCPUs (AMD EPYC).", "r²SCAN+U single point, 27 runs (spin-polarised): from 10 s (26 atoms, 40 k-points, light settings) to 69 s (26 atoms, 140 k-points) on 16 vCPUs, summing to 9.0 min.", "r²SCAN+U single point (26 atoms, 36 k-points, light settings): 18 s on 4 vCPUs (AMD EPYC).", "r²SCAN+U search for the lowest filling of the orbitals, 2 runs (26 atoms, 12 k-points, spin-polarised, light settings): 40 s to 1.9 min each on 4 vCPUs (AMD EPYC).", "r²SCAN+U relaxation (26 atoms, 36 k-points, spin-polarised, 6 steps): 29 s on 16 vCPUs (AMD EPYC).", "r²SCAN+U single point with band energies, 2 runs (26 atoms, 140 k-points, spin-polarised): 76 s (bands at 30 k-points) and 2.1 min (bands at 139 k-points) on 16 vCPUs (AMD EPYC).", "Together these used 3.6 vCPU-hours."]}}